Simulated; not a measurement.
{"formula": "YPO4·2H2O", "space_group": "C2/c", "property": "shifts of the vibrations at Γ with pressure", "method": {"name": "harmonic modes at Γ, from force constants by displacements in r²SCAN+rVV10, in cells with 2% less and more volume, with the shape and atoms relaxed", "program": "The DFT code, with our own scripts for the modes and their slopes", "known_error": "In our tests on 14 insulators without moments, half of 62 measured slopes, all under 10 cm⁻¹ per GPa, were met within 0.4, and nine in ten within 1.1."}, "notes": ["A Grüneisen parameter is −d ln ν/d ln V, and a slope is that times the frequency over the bulk modulus, both at zero pressure and 0 K.", "In our tests, two codes' Grüneisen parameters differed by up to 0.15 for lines above 170 cm⁻¹, and mostly by up to 0.4 for those from 90 to 150, and none under 90 was compared. For a line near 90 cm⁻¹ that pressure softens fast, they were −5.9 and −4.4.", "Polar modes are taken at their transverse frequencies.", "The cell's angles change too, so the axes' changes needn't add up to the volume's.", "The remaining notes are on the crystal's structure and ground state.", "The gap in r²SCAN+rVV10 is typically 20 to 30% too narrow, by our tests."], "structure": {"cell": {"a": 6.136, "b": 14.89, "c": 5.551, "beta": 116.04}, "sites": [["Y", "4e", 0, 0.1697, 0.25], ["H", "8f", 0.2478, 0.0847, 0.7638], ["H", "8f", 0.2484, 0.0013, 0.5868], ["P", "4e", 0, 0.6696, 0.25], ["O", "8f", 0.0871, 0.2719, 0.5806], ["O", "8f", 0.2213, 0.0666, 0.5821], ["O", "8f", 0.2243, 0.3873, 0.922]], "relaxed_in": "r²SCAN+rVV10", "starting_structure": "a calculated one from the Materials Project"}, "values": {"highest_mode_slope_cm-1_per_GPa": -16.9, "highest_mode_gruneisen_parameter": -0.39, "least_gruneisen_parameter_of_modes_from_50_cm-1": -2.0, "modes": [{"frequency_cm-1": 101, "symmetry": "Bu", "allowed_in": "infrared", "gruneisen_parameter": -2.0, "slope_cm-1_per_GPa": -2.6, "kinetic_energy_and_motion": "O 95%; turns PO₄ groups"}, {"frequency_cm-1": 108, "symmetry": "Bg", "allowed_in": "Raman", "gruneisen_parameter": 0.4, "slope_cm-1_per_GPa": 0.5, "kinetic_energy_and_motion": "O 46%, Y 43%"}, {"frequency_cm-1": 143, "symmetry": "Bg", "allowed_in": "Raman", "gruneisen_parameter": 0.8, "slope_cm-1_per_GPa": 1.5, "kinetic_energy_and_motion": "Y 55%, O 38%"}, {"frequency_cm-1": 145, "symmetry": "Ag", "allowed_in": "Raman", "gruneisen_parameter": 0.7, "slope_cm-1_per_GPa": 1.2, "kinetic_energy_and_motion": "O 90%"}, {"frequency_cm-1": 154, "symmetry": "Ag", "allowed_in": "Raman", "gruneisen_parameter": 0.7, "slope_cm-1_per_GPa": 1.4, "kinetic_energy_and_motion": "Y 65%, O 22%"}, {"frequency_cm-1": 157, "symmetry": "Bu", "allowed_in": "infrared", "gruneisen_parameter": 0.1, "slope_cm-1_per_GPa": 0.2, "kinetic_energy_and_motion": "O 84%; shifts H₂O groups"}, {"frequency_cm-1": 161, "symmetry": "Bg", "allowed_in": "Raman", "gruneisen_parameter": 0.1, "slope_cm-1_per_GPa": 0.3, "kinetic_energy_and_motion": "O 94%; shifts H₂O groups"}, {"frequency_cm-1": 169, "symmetry": "Au", "allowed_in": "infrared", "gruneisen_parameter": 1.4, "slope_cm-1_per_GPa": 3.0, "kinetic_energy_and_motion": "O 94%; shifts H₂O groups"}, {"frequency_cm-1": 175, "symmetry": "Bg", "allowed_in": "Raman", "gruneisen_parameter": 0.68, "slope_cm-1_per_GPa": 1.5, "kinetic_energy_and_motion": "O 81%"}, {"frequency_cm-1": 180, "symmetry": "Bg", "allowed_in": "Raman", "gruneisen_parameter": 0.68, "slope_cm-1_per_GPa": 1.6, "kinetic_energy_and_motion": "O 63%, Y 33%"}, {"frequency_cm-1": 195, "symmetry": "Ag", "allowed_in": "Raman", "gruneisen_parameter": 1.38, "slope_cm-1_per_GPa": 3.5, "kinetic_energy_and_motion": "O 85%; shifts H₂O groups"}, {"frequency_cm-1": 196, "symmetry": "Bg", "allowed_in": "Raman", "gruneisen_parameter": 0.99, "slope_cm-1_per_GPa": 2.5, "kinetic_energy_and_motion": "O 56%, Y 38%"}, {"frequency_cm-1": 203, "symmetry": "Bu", "allowed_in": "infrared", "gruneisen_parameter": 0.21, "slope_cm-1_per_GPa": 0.6, "kinetic_energy_and_motion": "O 48%, Y 39%"}, {"frequency_cm-1": 214, "symmetry": "Au", "allowed_in": "infrared", "gruneisen_parameter": 0.58, "slope_cm-1_per_GPa": 1.6, "kinetic_energy_and_motion": "O 46%, Y 42%"}, {"frequency_cm-1": 218, "symmetry": "Ag", "allowed_in": "Raman", "gruneisen_parameter": 1.98, "slope_cm-1_per_GPa": 5.6, "kinetic_energy_and_motion": "O 81%; shifts H₂O groups"}, {"frequency_cm-1": 224, "symmetry": "Bu", "allowed_in": "infrared", "gruneisen_parameter": 1.81, "slope_cm-1_per_GPa": 5.2, "kinetic_energy_and_motion": "O 78%"}, {"frequency_cm-1": 224, "symmetry": "Au", "allowed_in": "infrared", "gruneisen_parameter": 1.71, "slope_cm-1_per_GPa": 5.0, "kinetic_energy_and_motion": "O 91%; shifts H₂O groups"}, {"frequency_cm-1": 255, "symmetry": "Bu", "allowed_in": "infrared", "gruneisen_parameter": 2.15, "slope_cm-1_per_GPa": 7.1, "kinetic_energy_and_motion": "O 65%, Y 28%; stretches Y–O"}, {"frequency_cm-1": 258, "symmetry": "Ag", "allowed_in": "Raman", "gruneisen_parameter": 1.58, "slope_cm-1_per_GPa": 5.2, "kinetic_energy_and_motion": "O 77%; stretches Y–O"}, {"frequency_cm-1": 272, "symmetry": "Bg", "allowed_in": "Raman", "gruneisen_parameter": 1.6, "slope_cm-1_per_GPa": 5.6, "kinetic_energy_and_motion": "O 68%, P 22%; shifts PO₄ groups"}, {"frequency_cm-1": 278, "symmetry": "Bu", "allowed_in": "infrared", "gruneisen_parameter": 1.76, "slope_cm-1_per_GPa": 6.3, "kinetic_energy_and_motion": "O 79%; turns PO₄ groups"}, {"frequency_cm-1": 283, "symmetry": "Bg", "allowed_in": "Raman", "gruneisen_parameter": 2.51, "slope_cm-1_per_GPa": 9.2, "kinetic_energy_and_motion": "O 85%"}, {"frequency_cm-1": 286, "symmetry": "Au", "allowed_in": "infrared", "gruneisen_parameter": 2.55, "slope_cm-1_per_GPa": 9.4, "kinetic_energy_and_motion": "O 84%; stretches Y–O"}, {"frequency_cm-1": 362, "symmetry": "Ag", "allowed_in": "Raman", "gruneisen_parameter": 0.56, "slope_cm-1_per_GPa": 2.6, "kinetic_energy_and_motion": "O 98%; bends PO₄ groups"}, {"frequency_cm-1": 362, "symmetry": "Au", "allowed_in": "infrared", "gruneisen_parameter": 1.05, "slope_cm-1_per_GPa": 4.9, "kinetic_energy_and_motion": "O 91%"}, {"frequency_cm-1": 375, "symmetry": "Bu", "allowed_in": "infrared", "gruneisen_parameter": 2.06, "slope_cm-1_per_GPa": 10.0, "kinetic_energy_and_motion": "O 81%; shifts H₂O groups"}, {"frequency_cm-1": 391, "symmetry": "Bg", "allowed_in": "Raman", "gruneisen_parameter": 1.99, "slope_cm-1_per_GPa": 10.1, "kinetic_energy_and_motion": "O 78%; shifts H₂O groups"}, {"frequency_cm-1": 393, "symmetry": "Ag", "allowed_in": "Raman", "gruneisen_parameter": 1.81, "slope_cm-1_per_GPa": 9.2, "kinetic_energy_and_motion": "O 86%; shifts H₂O groups"}, {"frequency_cm-1": 413, "symmetry": "Au", "allowed_in": "infrared", "gruneisen_parameter": 1.68, "slope_cm-1_per_GPa": 8.9, "kinetic_energy_and_motion": "O 87%"}, {"frequency_cm-1": 490, "symmetry": "Ag", "allowed_in": "Raman", "gruneisen_parameter": 0.79, "slope_cm-1_per_GPa": 5.0, "kinetic_energy_and_motion": "O 95%; bends PO₄ groups"}, {"frequency_cm-1": 513, "symmetry": "Au", "allowed_in": "infrared", "gruneisen_parameter": 0.68, "slope_cm-1_per_GPa": 4.5, "kinetic_energy_and_motion": "O 96%; bends PO₄ groups"}, {"frequency_cm-1": 518, "symmetry": "Bu", "allowed_in": "infrared", "gruneisen_parameter": 0.26, "slope_cm-1_per_GPa": 1.7, "kinetic_energy_and_motion": "O 70%, P 23%; bends PO₄ groups"}, {"frequency_cm-1": 524, "symmetry": "Au", "allowed_in": "infrared", "gruneisen_parameter": 0.02, "slope_cm-1_per_GPa": 0.1, "kinetic_energy_and_motion": "O 71%, P 23%; bends PO₄ groups"}, {"frequency_cm-1": 540, "symmetry": "Bg", "allowed_in": "Raman", "gruneisen_parameter": 0.3, "slope_cm-1_per_GPa": 2.1, "kinetic_energy_and_motion": "O 63%, P 21%, H 15%; bends PO₄ groups"}, {"frequency_cm-1": 558, "symmetry": "Ag", "allowed_in": "Raman", "gruneisen_parameter": 0.21, "slope_cm-1_per_GPa": 1.5, "kinetic_energy_and_motion": "O 75%, P 20%; bends PO₄ groups"}, {"frequency_cm-1": 595, "symmetry": "Bu", "allowed_in": "infrared", "gruneisen_parameter": 1.32, "slope_cm-1_per_GPa": 10.1, "kinetic_energy_and_motion": "H 87%; turns H₂O groups"}, {"frequency_cm-1": 625, "symmetry": "Bu", "allowed_in": "infrared", "gruneisen_parameter": 0.49, "slope_cm-1_per_GPa": 3.9, "kinetic_energy_and_motion": "O 52%, H 25%, P 21%; bends PO₄ groups"}, {"frequency_cm-1": 633, "symmetry": "Bg", "allowed_in": "Raman", "gruneisen_parameter": 0.4, "slope_cm-1_per_GPa": 3.2, "kinetic_energy_and_motion": "O 62%, P 22%; bends PO₄ groups"}, {"frequency_cm-1": 656, "symmetry": "Bg", "allowed_in": "Raman", "gruneisen_parameter": 0.86, "slope_cm-1_per_GPa": 7.3, "kinetic_energy_and_motion": "H 75%, O 17%; turns H₂O groups"}, {"frequency_cm-1": 669, "symmetry": "Au", "allowed_in": "infrared", "gruneisen_parameter": 1.19, "slope_cm-1_per_GPa": 10.3, "kinetic_energy_and_motion": "H 91%; turns H₂O groups"}, {"frequency_cm-1": 676, "symmetry": "Bu", "allowed_in": "infrared", "gruneisen_parameter": 0.5, "slope_cm-1_per_GPa": 4.3, "kinetic_energy_and_motion": "H 75%, O 19%; turns H₂O groups"}, {"frequency_cm-1": 702, "symmetry": "Ag", "allowed_in": "Raman", "gruneisen_parameter": 0.46, "slope_cm-1_per_GPa": 4.2, "kinetic_energy_and_motion": "H 97%; turns H₂O groups"}, {"frequency_cm-1": 704, "symmetry": "Bg", "allowed_in": "Raman", "gruneisen_parameter": 0.59, "slope_cm-1_per_GPa": 5.4, "kinetic_energy_and_motion": "H 89%; turns H₂O groups"}, {"frequency_cm-1": 721, "symmetry": "Au", "allowed_in": "infrared", "gruneisen_parameter": 0.4, "slope_cm-1_per_GPa": 3.7, "kinetic_energy_and_motion": "H 92%; turns H₂O groups"}, {"frequency_cm-1": 742, "symmetry": "Bg", "allowed_in": "Raman", "gruneisen_parameter": 0.56, "slope_cm-1_per_GPa": 5.3, "kinetic_energy_and_motion": "H 95%; turns H₂O groups"}, {"frequency_cm-1": 796, "symmetry": "Ag", "allowed_in": "Raman", "gruneisen_parameter": 0.86, "slope_cm-1_per_GPa": 8.9, "kinetic_energy_and_motion": "H 93%; turns H₂O groups"}, {"frequency_cm-1": 799, "symmetry": "Bu", "allowed_in": "infrared", "gruneisen_parameter": 0.75, "slope_cm-1_per_GPa": 7.8, "kinetic_energy_and_motion": "H 97%; turns H₂O groups"}, {"frequency_cm-1": 801, "symmetry": "Au", "allowed_in": "infrared", "gruneisen_parameter": 0.46, "slope_cm-1_per_GPa": 4.7, "kinetic_energy_and_motion": "H 92%; turns H₂O groups"}, {"frequency_cm-1": 847, "symmetry": "Ag", "allowed_in": "Raman", "gruneisen_parameter": 0.81, "slope_cm-1_per_GPa": 8.8, "kinetic_energy_and_motion": "H 92%; turns H₂O groups"}, {"frequency_cm-1": 968, "symmetry": "Au", "allowed_in": "infrared", "gruneisen_parameter": 0.31, "slope_cm-1_per_GPa": 3.9, "kinetic_energy_and_motion": "O 95%; stretches P–O symmetrically"}, {"frequency_cm-1": 980, "symmetry": "Ag", "allowed_in": "Raman", "gruneisen_parameter": 0.36, "slope_cm-1_per_GPa": 4.5, "kinetic_energy_and_motion": "O 96%; stretches P–O symmetrically"}, {"frequency_cm-1": 1007, "symmetry": "Bu", "allowed_in": "infrared", "gruneisen_parameter": 0.49, "slope_cm-1_per_GPa": 6.4, "kinetic_energy_and_motion": "O 59%, P 41%; stretches P–O antisymmetrically"}, {"frequency_cm-1": 1026, "symmetry": "Bg", "allowed_in": "Raman", "gruneisen_parameter": 0.29, "slope_cm-1_per_GPa": 3.9, "kinetic_energy_and_motion": "O 58%, P 41%; stretches P–O antisymmetrically"}, {"frequency_cm-1": 1037, "symmetry": "Au", "allowed_in": "infrared", "gruneisen_parameter": 0.4, "slope_cm-1_per_GPa": 5.3, "kinetic_energy_and_motion": "O 62%, P 37%; stretches P–O antisymmetrically"}, {"frequency_cm-1": 1065, "symmetry": "Ag", "allowed_in": "Raman", "gruneisen_parameter": 0.46, "slope_cm-1_per_GPa": 6.4, "kinetic_energy_and_motion": "O 61%, P 37%; stretches P–O antisymmetrically"}, {"frequency_cm-1": 1067, "symmetry": "Bu", "allowed_in": "infrared", "gruneisen_parameter": 0.34, "slope_cm-1_per_GPa": 4.6, "kinetic_energy_and_motion": "O 55%, P 44%; stretches P–O antisymmetrically"}, {"frequency_cm-1": 1074, "symmetry": "Bg", "allowed_in": "Raman", "gruneisen_parameter": 0.45, "slope_cm-1_per_GPa": 6.3, "kinetic_energy_and_motion": "O 59%, P 40%; stretches P–O antisymmetrically"}, {"frequency_cm-1": 1629, "symmetry": "Bu", "allowed_in": "infrared", "gruneisen_parameter": -0.08, "slope_cm-1_per_GPa": -1.8, "kinetic_energy_and_motion": "H 94%; bends H₂O groups"}, {"frequency_cm-1": 1636, "symmetry": "Ag", "allowed_in": "Raman", "gruneisen_parameter": -0.09, "slope_cm-1_per_GPa": -1.8, "kinetic_energy_and_motion": "H 93%; bends H₂O groups"}, {"frequency_cm-1": 1721, "symmetry": "Bg", "allowed_in": "Raman", "gruneisen_parameter": 0.05, "slope_cm-1_per_GPa": 1.1, "kinetic_energy_and_motion": "H 95%; bends H₂O groups"}, {"frequency_cm-1": 1724, "symmetry": "Au", "allowed_in": "infrared", "gruneisen_parameter": 0.03, "slope_cm-1_per_GPa": 0.7, "kinetic_energy_and_motion": "H 94%; bends H₂O groups"}, {"frequency_cm-1": 3271, "symmetry": "Bu", "allowed_in": "infrared", "gruneisen_parameter": -0.42, "slope_cm-1_per_GPa": -17.6, "kinetic_energy_and_motion": "H 92%; stretches O–H antisymmetrically"}, {"frequency_cm-1": 3273, "symmetry": "Ag", "allowed_in": "Raman", "gruneisen_parameter": -0.44, "slope_cm-1_per_GPa": -18.5, "kinetic_energy_and_motion": "H 92%; stretches O–H antisymmetrically"}, {"frequency_cm-1": 3276, "symmetry": "Bg", "allowed_in": "Raman", "gruneisen_parameter": -0.33, "slope_cm-1_per_GPa": -13.9, "kinetic_energy_and_motion": "H 96%; stretches O–H symmetrically"}, {"frequency_cm-1": 3283, "symmetry": "Au", "allowed_in": "infrared", "gruneisen_parameter": -0.25, "slope_cm-1_per_GPa": -10.6, "kinetic_energy_and_motion": "H 96%; stretches O–H symmetrically"}, {"frequency_cm-1": 3326, "symmetry": "Bu", "allowed_in": "infrared", "gruneisen_parameter": -0.37, "slope_cm-1_per_GPa": -15.7, "kinetic_energy_and_motion": "H 96%; stretches O–H symmetrically"}, {"frequency_cm-1": 3342, "symmetry": "Ag", "allowed_in": "Raman", "gruneisen_parameter": -0.31, "slope_cm-1_per_GPa": -13.3, "kinetic_energy_and_motion": "H 96%; stretches O–H symmetrically"}, {"frequency_cm-1": 3349, "symmetry": "Bg", "allowed_in": "Raman", "gruneisen_parameter": -0.41, "slope_cm-1_per_GPa": -17.9, "kinetic_energy_and_motion": "H 92%; stretches O–H antisymmetrically"}, {"frequency_cm-1": 3395, "symmetry": "Au", "allowed_in": "infrared", "gruneisen_parameter": -0.39, "slope_cm-1_per_GPa": -16.9, "kinetic_energy_and_motion": "H 92%; stretches O–H antisymmetrically"}], "bulk_modulus_GPa": 77, "percent_change_of_axes_for_1_percent_of_volume": {"a": 0.25, "b": 0.23, "c": 0.3}}, "ground_state": {"method": "r²SCAN+rVV10", "program": "dft", "energy_above_hull_meV_per_atom": 10, "magnetic_order": "none"}, "notes_on_the_results": {"notes": ["A separate calculation of its harmonic spectrum, by frozen waves, found no imaginary mode at its own wavevectors."]}, "run_times": {"this_property": ["r²SCAN+rVV10 relaxation in a fixed cell, 9 runs (24 atoms, 192 k-points): from 12 s (1 step) to 38 s (6 steps) on 16 vCPUs (AMD EPYC), summing to 4.0 min.", "r²SCAN+rVV10 finite-difference Γ-point phonons with their ground state, 3 runs (24 atoms, 48 k-points): 3.2 to 4.1 min each on 16 vCPUs (Intel Xeon), summing to 11 min.", "Together these used 4.1 vCPU-hours."]}}